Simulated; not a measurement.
{"formula": "Ti2GeO6", "space_group": "Ibam", "property": "elastic stiffness", "method": {"name": "r²SCAN, from the stresses under small strains with the atoms relaxed, at 0 K", "program": "dft", "known_error": "In our tests of r²SCAN on semiconductors and insulators without moments, the bulk modulus was typically 6% from the measured one (167 crystals), and the shear modulus 4%, mostly too high (57)."}, "notes": ["The remaining notes are on the crystal's structure and ground state.", "In a wide-gap oxide of Ti, V, Nb, Ta, Mo or W, the gap in r²SCAN is typically 0 to 15% below the measured edge of absorption, by our tests."], "caution": "Some of these results are doubtful; see the notes after them.", "structure": {"cell": {"a": 5.346, "b": 11.778, "c": 9.852}, "sites": [["Ti", "8j", 0.2305, 0.335, 0], ["Ge", "4a", 0, 0, 0.25], ["O", "8j", 0.0996, 0.7023, 0], ["O", "16k", 0.1903, 0.0852, 0.3502]], "relaxed_in": "r²SCAN", "starting_structure": "a calculated one from the Alexandria database"}, "values": {"bulk_modulus_GPa": null, "shear_modulus_GPa": null, "young_modulus_GPa": null, "poisson_ratio": null, "elastically_stable": null, "elastic_constants_GPa": null, "density_g_per_cm3": 2.83}, "ground_state": {"method": "r²SCAN", "program": "dft", "energy_above_hull_meV_per_atom": 119, "magnetic_order": "none"}, "notes_on_the_results": {"notes": ["A strain of about 1% moves atoms by up to 0.41 Å, and that cell ends about 3 meV per atom below the relaxed crystal. So the crystal is unstable, or only a small barrier keeps it from a lower structure, and there are no reliable elastic constants. Atoms of the site O2, counting that element's sites in the structure's order, move furthest, one of them roughly along [011], under the strain ε₁ = +0.7%, ε₃ = −0.7%, ε₄ = +1.3%, ε₅ = +0.7%, ε₆ = +0.8% (x along a and y in the plane of a and b).", "A linear fit to the stresses all the same gives, in GPa, C₁₁ = 11.6, C₁₂ = −4.7, C₁₃ = 11.1, C₂₂ = 13.4, C₂₃ = −23.2, C₃₃ = 42.5, C₄₄ = 6.7, C₅₅ = 3.7, C₆₆ = 6.4 (atoms relaxed under strains of about 1%, x along a and y in the plane of a and b). By those the crystal would be mechanically unstable. These numbers may be far off, and don't count as results.", "That fit includes the lower structure's stress, so its numbers aren't this crystal's.", "The remaining notes are on the crystal's structure and ground state.", "The crystal's relaxation began in space group C2/c with 18 atoms in the primitive cell, and ended within 0.03 Å of the higher symmetry of space group Ibam."]}, "run_times": {"this_property": ["r²SCAN relaxation in a fixed cell for the elastic constants, 8 runs (18 atoms, 75 k-points): from 15 s (5 steps) to 52 s (6 steps) on 16 vCPUs, summing to 3.6 min."]}}